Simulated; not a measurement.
{"what": "Modifying a surface, as before an etch: added Cl, on bare Cu(111)", "coverage": "6 Cl atoms in the cell, which is 9.1 per nm², or 1/2 for each (1×1) cell of the unreconstructed face", "series": "The coverage changes, through 1, 3, 4, 6, 9 and 12 in the cell.", "method": "Plane-wave PAW DFT in our DFT code, with a smooth cutoff centred on 570 eV, a shifted 4×4 mesh, a dipole correction, and Gaussian smearing of 0.2 eV, extrapolated to zero. Slabs and gases were relaxed in r²SCAN+rVV10. RPBE and rev-vdW-DF2 are single points on the r²SCAN+rVV10 structures and lattice, and of those only rev-vdW-DF2 has dispersion. The cell keeps the untreated lattice, so a modified layer can be strained. Energies have no zero-point, thermal or spin–orbit terms, and none is a barrier. Each slab's energy had a search for lower electronic states, spin-polarised ones included. Each gas is the lowest of a few shapes, in each functional's own lowest spin, which needn't be the measured ground state.", "starting_surface": "Cu₆₀, over 65.9 Å². The slab was cut from the bulk crystal, with 5 atomic layers. The lowest 2 are held at the bulk's places.", "search": "Basin hopping with short anneals, on the learned potentials PET-MAD-XS and PET-MAD-S (1.6), which have no spin, tried 12,209 structures, with the added atoms on the surface, in its bonds and beneath it. The lowest structures on like materials and with other added elements were also tried here, first on a learned potential. The surface's own atoms could move, but none was added or lost. A structure didn't count if a molecule had come off, if two like added atoms had bonded, if one lay among the held atoms, or if it stood over 6 Å above the starting top. DFT calculated 16 of them and relaxed 8, with PET-MAD-S choosing the optimiser's steps. DFT ranked them without spin, apart from the few that had a search for lower states, and then tried 7 of the others again with spin. The lowest in this cell needn't be the real surface's form, nor one that it can reach.", "known_errors": "This kind's check against measurements passed for structures, and missed for energies and levels. In r²SCAN+rVV10, 25 bond lengths of adatoms on metals, Si and Ge were off by a mean 1.3% (0.03 Å), and the commonest site was right in all 30 layers, though for I on Ni(100) the lowest structure was a rebuilt one, and not the measured overlayer. It overbound H, O, Cl and I on metals by a mean 12% of the bond to the free atom (0.41 eV in 14 cases, against a mark of 8%), and by 28% in the four with a halogen. On those 14, rev-vdW-DF2 erred by 12% and RPBE by 5%. They take the lowest calculated coverage, which can be below the measured one. In r²SCAN+rVV10, eight changes of a work function, ionisation energy or electron affinity were off by a mean 38% (0.51 eV, against a mark of 25%), and 11 of 12 measured signs were right. The largest error was 87% (2.6 eV), for O on diamond, where the search found a rebuilt layer that the real surface needn't have. Against nine measured enthalpies of reactions among main-group gases, the bare electronic energies were off by a mean 2% (0.16 eV) in r²SCAN+rVV10, 8% in RPBE, 5% in rev-vdW-DF2 and 2% in HSE06. Against four of tungsten's fluorides, which also lack spin–orbit coupling, r²SCAN+rVV10 overbound by a mean 7% (0.9 eV). Removal energies haven't been checked against measurements, and aren't etch rates. They can jump by several eV between coverages, with how well the hole heals. Of about 1,600 whose remaining atoms another calculation also reached, a fifth were over 10% lower with the rest in its lowest known form. RPBE's removal energies can be far below the others'. In one test each on Si, TiN and HfO₂, relaxing the slabs in RPBE at its own volume raised them by 1, 5 and 19% (up to 0.65 eV), which closed under a fifth of that difference. A second search, twice as hard and from another seed, ended over 0.05 eV a cell above or below the first in 3 of 78 plain overlayers, and in 33 of 76 rebuilt layers. Those 33 differed by a median 3% of the mean reaction energy (0.04 eV), and four by over 10%. On the same structures and one k-point, VASP differed from our DFT code by a mean 0.7% in both 173 reaction energies (0.01 eV) and 100 removal energies (0.03 eV).", "lowest_structure_in_r²SCAN+rVV10": "The added atoms lie on the surface, and break none of its back bonds.", "reaction_energies_eV (negative is downhill)": [{"reaction": "1/2 Cl₂(g) → Cl(surface)", "mean_from_the_starting_surface": {"r²SCAN+rVV10": -1.93, "RPBE": -1.05, "rev-vdW-DF2": -1.59}, "methods_on_its_sign": "they agree", "mean_from_4_to_6_in_the_cell": {"r²SCAN+rVV10": -1.11, "RPBE": -0.16, "rev-vdW-DF2": -0.84}}, {"reaction": "Cl(g) → Cl(surface)", "mean_from_the_starting_surface": {"r²SCAN+rVV10": -3.24, "RPBE": -2.34, "rev-vdW-DF2": -3.0}, "methods_on_its_sign": "they agree"}, {"reaction": "HCl(g) → Cl(surface) + 1/2 H₂(g)", "mean_from_the_starting_surface": {"r²SCAN+rVV10": -0.97, "RPBE": -0.14, "rev-vdW-DF2": -0.73}, "methods_on_its_sign": "they agree"}], "taking_off_an_atom": {"about": "The energy to take one atom of the surface into the gas, alone or with ligands from within 5 Å. PET-MAD-S ranked up to 12 unlike atoms that have enough within that reach, mostly with only their own and the nearest others, and DFT relaxed what the easiest of those left behind. That had no further search, so each value is an upper bound on its reaction's energy in this cell. A lone atom was taken from a modified site. Bonds and moves are net changes, since a like atom can drop into the hole. Only these products were tried.", "from_this_surface": [{"leaves_as": "Cu(g)", "its_unpaired_electrons_in_r²SCAN+rVV10": 1, "energy_eV": {"r²SCAN+rVV10": 4.4, "RPBE": 3.03, "rev-vdW-DF2": 3.75}, "methods_on_the_sign": "they agree", "bonds_cut": {"Cu–Cu": 9, "Cu–Cl": 1}, "net_bonds_gained_by_the_rest": {"Cu–Cl": 1}, "atoms_tried": 3, "largest_move_of_the_rest_Å": 1.41}, {"leaves_as": "CuCl(g)", "its_unpaired_electrons_in_r²SCAN+rVV10": 0, "energy_eV": {"r²SCAN+rVV10": 2.58, "RPBE": 0.59, "rev-vdW-DF2": 1.94}, "methods_on_the_sign": "they agree", "bonds_cut": {"Cu–Cu": 9, "Cu–Cl": 5}, "net_bonds_gained_by_the_rest": {"Cu–Cl": 1}, "its_ligands": "It had 1 of its 1 ligand, but by the net change it left 1 of those behind, and took 1 from other atoms.", "atoms_tried": 4, "largest_move_of_the_rest_Å": 1.94}, {"leaves_as": "CuCl₂(g)", "its_unpaired_electrons_in_r²SCAN+rVV10": 1, "energy_eV": {"r²SCAN+rVV10": 2.3, "RPBE": -0.26, "rev-vdW-DF2": 1.7}, "methods_on_the_sign": "they disagree, though the two with dispersion agree", "bonds_cut": {"Cu–Cu": 9, "Cu–Cl": 4}, "net_bonds_gained_by_the_rest": {"Cu–Cl": -1}, "its_ligands": "It had 2 of its 2 ligands already.", "atoms_tried": 4, "largest_move_of_the_rest_Å": 1.98}], "from_the_starting_surface": [{"leaves_as": "Cu(g)", "its_unpaired_electrons_in_r²SCAN+rVV10": 1, "energy_eV": {"r²SCAN+rVV10": 5.08, "RPBE": 3.77, "rev-vdW-DF2": 4.41}, "methods_on_the_sign": "they agree", "bonds_cut": {"Cu–Cu": 9}, "atoms_tried": 1, "largest_move_of_the_rest_Å": 0.04}]}, "the_modified_layer": {"about": "All in r²SCAN+rVV10, as means over each group. For the surface's own atoms, two numbers are the values before and after the modification. Bonds are judged by distance. A back bond joins two of the starting surface's atoms, other than H and terminal groups, and counts as broken once it's 25% longer or another atom has gone into it. ICOHP (more negative for a stronger covalent bond, and not a bond energy) and the bond order ICOBI come from our DFT code's own, still provisional projection, and compare only between bonds of the same elements. Bader's charges are left out where their basins are in doubt. Löwdin's depend on the projection, and show only trends.", "added_atoms": [{"atoms": "6 Cl, bonded to 3 Cu, in an fcc hollow", "height_over_those_Å": 1.77, "Bader_charge_e": -0.5, "Löwdin_charge_e": -0.45, "Cl–Cu": {"length_Å": 2.368, "range_Å": [2.2, 2.51], "ICOHP_eV": -1.27, "ICOBI": 0.17}}], "lowest_and_highest_added_atom_over_the_starting_top_Å": [1.87, 1.89], "mean_distance_to_the_nearest_like_added_atom_Å": {"Cl": 3.26}, "the_surface's_atoms": [{"atoms": "6 Cu, bonded to 1 Cl of the added atoms", "rise_Å": -0.08, "Bader_charge_e": [-0.03, 0.19], "change_of_Löwdin_charge_e": 0.22, "back_bonds_an_atom": {"before": 9.0, "kept": 9.0}, "kept_back_bonds": {"to": "Cu", "length_Å": [2.513, 2.496], "ICOHP_eV": [-0.86, -0.83], "ICOBI": [0.123, 0.113]}}, {"atoms": "3 Cu, bonded to 2 Cl of the added atoms", "rise_Å": 0.11, "Bader_charge_e": [-0.03, 0.29], "change_of_Löwdin_charge_e": 0.27, "back_bonds_an_atom": {"before": 9.0, "kept": 9.0}, "kept_back_bonds": {"to": "Cu", "length_Å": [2.513, 2.546], "ICOHP_eV": [-0.86, -0.74], "ICOBI": [0.123, 0.104]}}, {"atoms": "2 Cu, bonded to 3 Cl of the added atoms", "rise_Å": 0.29, "Bader_charge_e": [-0.03, 0.37], "change_of_Löwdin_charge_e": 0.32, "back_bonds_an_atom": {"before": 9.0, "kept": 9.0}, "kept_back_bonds": {"to": "Cu", "length_Å": [2.513, 2.601], "ICOHP_eV": [-0.86, -0.65], "ICOBI": [0.123, 0.097]}}], "broken_back_bonds_in_the_cell": 0}, "levels_eV": {"work_function_before_and_after": {"r²SCAN+rVV10": [4.95, 5.98], "RPBE": [4.66, 5.66], "rev-vdW-DF2": [5.06, 6.0]}, "its_change": {"r²SCAN+rVV10": 1.04, "RPBE": 1.0, "rev-vdW-DF2": 0.94}}, "other_structures": {"others_that_r²SCAN+rVV10_relaxed_to_within_0.01_to_0.2_eV_a_cell": 5, "some_with_other_sites_or_bonds (which needn't be the next lowest)": [{"r²SCAN+rVV10_energy_above_this_one_eV_a_cell": 0.01, "added_atoms": "3 Cl bonded to 2 Cu; 3 Cl bonded to 3 Cu, in an fcc hollow. Broken bonds of the surface's own: 0."}, {"r²SCAN+rVV10_energy_above_this_one_eV_a_cell": 0.07, "added_atoms": "6 Cl bonded to 3 Cu. Broken bonds of the surface's own: 20. New ones: 20."}]}, "structure": {"about": "Relaxed in r²SCAN+rVV10, in Cartesian Å, and without its 36 deepest atoms.", "cell": [[8.721, 0.0, 0.0], [-4.36, 7.553, 0.0], [0.0, 0.0, 28.0]], "added": ["Cl 0.81 3.21 12.09", "Cl 0.20 6.49 12.09", "Cl 3.34 5.37 12.08", "Cl -2.26 4.32 12.07", "Cl 7.05 1.05 12.07", "Cl 3.93 2.17 12.06"], "others": ["Cu 1.45 5.02 10.51", "Cu 5.81 2.50 10.46", "Cu -0.73 3.77 10.30", "Cu 1.46 7.53 10.30", "Cu 3.62 3.76 10.30", "Cu -0.78 6.29 10.13", "Cu 1.46 2.46 10.13", "Cu 3.66 6.31 10.12", "Cu 3.59 1.20 10.11", "Cu -2.93 5.07 10.11", "Cu -0.68 1.23 10.11", "Cu -2.91 7.54 10.06", "Cu 0.70 3.80 8.23", "Cu 0.77 6.28 8.22", "Cu 2.88 4.98 8.22", "Cu 7.24 2.54 8.20", "Cu 5.12 1.25 8.20", "Cu 5.06 3.73 8.20", "Cu -1.46 5.02 8.14", "Cu 2.90 2.51 8.14", "Cu 2.90 7.54 8.14", "Cu -1.43 7.54 8.10", "Cu 0.71 1.27 8.10", "Cu 5.07 6.26 8.10"]}, "run_times": ["r²SCAN+rVV10 relaxation of the starting surface in our DFT code, with other functionals' single points (60 atoms): 831 s on 16 vCPUs (AMD EPYC).", "r²SCAN+rVV10 relaxations of a gas in our DFT code, with other functionals' single points, 7 runs (1 to 3 atoms): 29 to 643 s each on 8 vCPUs (AMD EPYC).", "relaxations with the treatment undone, on the learned potential PET-MAD-S (1.6): 25 s on 32 vCPUs (AMD EPYC).", "r²SCAN+rVV10 relaxations of the surfaces that products leave behind, in our DFT code, with other functionals' single points, 2 runs (59 to 64 atoms): 465 to 2,850 s each on 32 vCPUs (AMD EPYC).", "basin hopping on the learned potentials PET-MAD-XS and PET-MAD-S (1.6), 2 runs (66 atoms): 872 to 917 s each on 16 vCPUs (AMD EPYC, Intel Xeon).", "r²SCAN+rVV10 relaxations of a coverage's candidates in our DFT code, with other functionals' single points, 2 runs (66 atoms): 2,677 to 4,726 s each on 32 vCPUs (AMD EPYC, Intel Xeon).", "relaxations with a learned potential, and not DFT, 2 runs (66 atoms): 2 s each on one shared H100."]}